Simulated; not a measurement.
{"formula": "EuCdSn", "space_group": "P6_3mc", "property": "orbital make-up of the electronic states", "method": {"name": "r²SCAN, with Löwdin's projections of the states", "program": "our DFT code", "known_error": "In our tests on 61 crystals, our DFT code and VASP agreed within 0.05 eV on a centre and 1 point on a share nine times in ten, but another choice of orbitals often changes a share by 10 to 60% of itself, and typically moves a centre by 0.1 eV, or by 0.3 for an early metal's d and 0.7 for a metal's p."}, "notes": ["Our DFT code projects the states on free atoms' orbitals, made orthogonal by Löwdin's method, and our own script averages over energy, so counts and shares are approximate.", "A shell's centre is the mean energy of the middle 80% of its filled states, over all its element's atoms, and its marks are the means around their 10% and 90% points. Its count includes its share of the bonds, so a formally empty shell has one too.", "In our tests against measurement (in arXiv:1505.05245 and arXiv:2007.11150), r²SCAN put the d states of Zn and Cd 1.6 to 3.2 eV too high.", "Energies are from the Fermi level, and states are counted down to −12 eV, or −17 for Eu 5d, Cd 4d, Sn 5s and Sn 5p. A shell may have gaps between its marks, so its centre is a mean and needn't be a level. Weight in a distant band can pull a mark far out, and the centre too.", "Densities of states are of both spins, and are converged to about 5%, except beside narrow peaks and in dips. Those at the Fermi level are averaged over about 0.1 eV, so beside a steep edge they take in its tail.", "The rest of the states lies in shells that aren't named, such as most elements' outer s, or in no orbital, as between the atoms. Most metals' empty p shells aren't projected on, so their neighbours' counts and shares take in part of that weight.", "The d shell of Eu is wide enough to take in part of the neighbours' states, so its weight in the filled states and at the Fermi level can be too high.", "These states are calculated without spin–orbit coupling, which would split Eu 4f and Sn 5p.", "The remaining notes are on the crystal's structure and ground state.", "r²SCAN puts Eu's filled 4f levels too high, which narrows the gap of a compound of divalent Eu or closes it, and its volume can be 5% too small.", "r²SCAN can choose the wrong magnetic order in a metal."], "values": {"filled_shells": {"Eu 5d": {"electrons_per_atom": 1.8, "centre_eV": -2.92, "lower_mark_eV": -7.7, "upper_mark_eV": -0.7}, "Eu 4f": {"electrons_per_atom": 6.9, "centre_eV": -0.36, "lower_mark_eV": -0.4, "upper_mark_eV": -0.3}, "Cd 4d": {"electrons_per_atom": 9.9, "centre_eV": -9.45, "lower_mark_eV": -9.7, "upper_mark_eV": -9.3}, "Sn 5s": {"electrons_per_atom": 1.4, "centre_eV": -7.57, "lower_mark_eV": -9.6, "upper_mark_eV": -4.5}, "Sn 5p": {"electrons_per_atom": 3.4, "centre_eV": -2.26, "lower_mark_eV": -4.7, "upper_mark_eV": -1.0}}, "states_at_the_fermi_level_per_eV_per_atom": 0.14, "mean_states_per_eV_per_atom_in_ranges_from_the_fermi_level": {"−1.5 to 0 eV": 1.87, "−0.3 to 0 eV": null, "0 to 0.3 eV": 0.13, "0 to 1.5 eV": 0.45}, "shares_at_the_fermi_level_percent": {"Eu 4f": 38, "Eu 5d": 32, "Sn 5p": 20, "Cd 4d": 1, "Sn 5s": 1, "the rest": 7}, "states_at_the_fermi_level_per_eV_per_atom_of_its_element": {"Eu 5d": 0.14, "Eu 4f": 0.16, "Cd 4d": 0.004, "Sn 5s": 0.003, "Sn 5p": 0.085}}, "structure": {"cell": {"a": 4.94, "c": 7.853}, "sites": [["Eu", "2a", 0, 0, 0], ["Cd", "2b", "1/3", "2/3", 0.2022], ["Sn", "2b", "1/3", "2/3", 0.7889]], "relaxed_in": "r²SCAN", "starting_structure": "a calculated one from the Materials Project"}, "ground_state": {"method": "r²SCAN", "program": "our DFT code", "energy_above_hull_meV_per_atom": 0, "magnetic_order": "ferromagnetic"}, "notes_on_the_results": {"notes": ["No value is given for the mean density of states from −0.3 to 0 eV, since the k-mesh may be too coarse for it.", "Within 1.5 eV of the Fermi level the density of states, per eV and atom and averaged over about 0.1 eV, is highest (10.06) at −0.35 eV. It stays above half of that from −0.47 to −0.23 eV. Within 1.5 eV of the Fermi level it is lowest (0.12) at +0.10 eV."]}, "run_times": {"this_property": ["Our DFT code, r²SCAN single point with density of states (6 atoms, 320 k-points, 2,025-point k-mesh for the density of states, spin-polarised): 36 s on 16 vCPUs (AMD EPYC)."]}}